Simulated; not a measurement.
{"formula": "Rb3LiNp3Se8", "space_group": "R-3m", "property": "Mössbauer parameters", "of": {"nucleus": "237Np"}, "method": {"name": "r²SCAN+rVV10", "program": "dft", "known_error": "In our tests its isomer shifts missed 6 measured ones by 6 mm/s on average, of a range of 92."}, "notes": ["The parameters are for atoms at rest. They are calculated with harder PAW data than usual. Velocities are for the γ ray of 59.54 keV. The coupling is eQVzz, for the ground level's tabulated quadrupole moment Q of +3886 mb (Stone, IAEA, INDC(NDS)-0833, 2021).", "The isomer shift is against NpAl₂, from the density at the nucleus by a straight line that is fitted to the measured shifts of 6 sites. So few sites, of which only one is in a metal, make the known error itself unsure. The one of Np(VI) was missed by 16 mm/s when it was left out of the fit. We haven't compared this nucleus's calculated couplings with measured ones.", "Spin–orbit coupling is left out, which can move the gradients at and beside Np. In our tests it moved some heavy elements' by next to nothing, and Bi's in Bi₂Se₃ by over half.", "The gradients are those of the magnetic state, whose order, uneven filling of the orbitals or slight distortion can give a site a gradient or an asymmetry that the structure's symmetry forbids.", "The remaining notes are on the crystal's structure and ground state.", "A partly filled 5f shell has several states in r²SCAN, and a calculation can end in one that is up to 0.1 eV per atom above the lowest, with another gap and another ranking of the magnetic orders.", "The ground state's moments on neptunium are the spins alone, without the orbital moments that spin–orbit coupling brings. The real moments on neptunium, and their order, may be quite different, or they may vanish.", "r²SCAN puts the filled 5f levels of neptunium too high and the empty ones too low, so the real gap may be much wider than r²SCAN's.", "r²SCAN+rVV10 can choose the wrong magnetic order, or give one to a crystal that really has none."], "values": {"sites": {"Np": {"isomer_shift_mm_per_s": 0, "quadrupole_coupling_mm_per_s": null}}}, "structure": {"cell": {"a": 8.35, "c": 23.711}, "sites": [["Rb", "9d", 0.5, 0, 0.5], ["Li", "3a", 0, 0, 0], ["Np", "9e", 0.5, 0, 0], ["Se", "6c", 0, 0, 0.266], ["Se", "18h", 0.1609, 0.8391, 0.6033]], "relaxed_in": "r²SCAN+rVV10", "starting_structure": "a calculated one from the Alexandria database"}, "ground_state": {"method": "r²SCAN+rVV10", "program": "dft", "energy_above_hull_meV_per_atom": 54, "magnetic_order": "antiferromagnetic"}, "notes_on_the_results": {"notes": ["At Np the calculation gives a quadrupole coupling eQVzz of +25.27 to +30.65 mm/s, from Vzz = +12.9 to +15.7 and η = 0.05 to 0.49, with Vzz in 10²¹ V/m².", "No quadrupole coupling is given as a value, since the f shell may be partly filled, and this calculation can't be relied on for which of its orbitals are filled.", "No hyperfine field is given, since at Np it usually comes mostly from the 5f electrons' orbital moment, which needs spin–orbit coupling."]}, "run_times": {"this_property": ["r²SCAN+rVV10 single point with electric field gradients, with its SCF unconverged (30 atoms, 48 k-points, spin-polarised, 800 eV cutoff): 19 min on 32 vCPUs (AMD EPYC).", "r²SCAN+rVV10 single point with electric field gradients (30 atoms, 48 k-points, spin-polarised, 800 eV cutoff): 30 min on 32 vCPUs (AMD EPYC).", "Together these used 27 vCPU-hours."]}}